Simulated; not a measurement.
{"material": "amorphous B₀.₆Ba₀.₄O₁.₃ on GaN", "family": "amorphous insulators on GaN and silicon carbide", "design": {"channel": "GaN", "host": "B", "guest": "Ba", "share": 0.4, "nitrogen": 0}, "what": "one periodic stack of amorphous B₀.₆Ba₀.₄O₁.₃ and GaN(0001), with two interfaces", "formula": "Ba20Ga120B30H18N120O74", "method": "Quenched from the melt with the learned potential PET-MAD, and partly relaxed in r²SCAN with the channel's inner planes held. The barriers use this stack's line-up, HSE06 edges for the channel, and dielectric-dependent PBE0 edges for the vibrating glass. The channel is two mirrored halves, whose backs are capped with hydrogen and face each other across a gap.", "check_against_measurements": {"summary": "Barriers for holes were compared with 18 photoemission values from three groups, mostly of simple oxides on GaN. A change of insulator within one group's values was 0.63 eV off, against 1.03 eV for predicting no change, but among the metal oxides alone it was hardly better than predicting no change. Barriers for electrons failed the same check (1.6 eV off, no better than no change), and oxynitrides, the interface's own dipole and the other properties are unchecked.", "properties": {"barrier for holes": {"bar": "missed, with an error in a change of 0.63 eV, where 0.5 was allowed and predicting no change gives 1.03", "least_change_taken_as_resolved": "0.65 eV"}}, "failed": {"barrier for electrons": "an error in a change of 1.63 eV, against a bar of 0.50 and 1.60 for predicting no change"}}, "known_limit": "Against 12 measured cases on GaN and SiC, ten of this method's conduction edges were within about 0.8 eV, as often high as low. MgO's was about 3 eV too low, and that of an oxide of Al and Ti 1.5 eV too high. So a change in the barrier for electrons between insulators was no better than predicting none.", "caveats": ["By our own rule, a cell is partly crystallised if its cations' strongest Bragg peak is over half a perfect crystal's. Glassy ones have 0.15 to 0.4 of it, and some lie between.", "The hybrid's gaps of these glasses can miss those of real films by about 2 eV either way. Silica's is 9.9 eV against a measured 8.9 (Afanas'ev and Stesmans, 2000), and MgO's barriers on GaN are 2.3 eV for holes and 0.1 for electrons, against a measured 1.2 and 2.8 (Supardan and colleagues, 2019)."], "quench_ps": 13.8, "partly_crystallised": false, "strongest_bragg_peak_of_the_cations": 0.159, "barriers_ev": {"electrons": 2.373, "holes": 1.407}, "r2scan_gap_at_one_k_point_ev": 1.457, "largest_force_left_ev_angstrom": 0.434, "structure_from_learned_potential": {"lattice_angstrom": [[9.567, 5.524, 0.0], [-9.567, 5.524, 0.0], [0.0, 0.0, 51.263]], "sites_fractional": [["Ga", 0.9985, 0.4984, 0.5468], ["Ga", 0.1623, 0.8409, 0.549], ["Ga", 0.9986, 0.9992, 0.5476], ["Ga", 0.1623, 0.335, 0.5474], ["Ga", 0.3323, 0.6663, 0.5474], ["Ga", 0.3339, 0.1763, 0.5465], ["Ga", 0.4983, 0.4982, 0.5447], ["Ga", 0.6662, 0.8367, 0.5458], ["Ga", 0.4998, 0.0016, 0.5459], ["Ga", 0.6627, 0.3265, 0.5506], ["Ga", 0.8284, 0.6666, 0.5501], ["Ga", 0.8392, 0.1732, 0.5454], ["N", 0.1666, 0.673, 0.5368], ["N", 0.333, 0.0053, 0.536], ["N", 0.1638, 0.1683, 0.5349], ["N", 0.3303, 0.5002, 0.5347], ["N", 0.4978, 0.834, 0.5335], ["N", 0.5037, 0.3336, 0.5338], ["N", 0.6646, 0.669, 0.5349], ["N", 0.834, 0.0014, 0.5349], ["N", 0.6672, 0.1653, 0.5348], ["N", 0.8289, 0.4984, 0.5365], ["N", 0.9945, 0.8307, 0.5349], ["N", 0.0021, 0.3377, 0.5324], ["Ga", 0.1665, 0.6678, 0.4975], ["Ga", 0.3328, 0.0004, 0.4971], ["Ga", 0.166, 0.167, 0.4969], ["Ga", 0.3323, 0.4998, 0.4966], ["Ga", 0.4997, 0.8332, 0.4961], ["Ga", 0.5013, 0.3328, 0.4964], ["Ga", 0.6675, 0.6672, 0.4968], ["Ga", 0.8339, 0.0003, 0.4967], ["Ga", 0.6669, 0.1674, 0.4968], ["Ga", 0.8319, 0.4995, 0.498], ["Ga", 0.9988, 0.8322, 0.4972], ["Ga", 0.0007, 0.3343, 0.4957], ["N", 0.0, 0.5, 0.4842], ["N", 0.1667, 0.8333, 0.4842], ["N", 0.0, 0.0, 0.4842], ["N", 0.1667, 0.3333, 0.4842], ["N", 0.3333, 0.6667, 0.4842], ["N", 0.3333, 0.1667, 0.4842], ["N", 0.5, 0.5, 0.4842], ["N", 0.6667, 0.8333, 0.4842], ["N", 0.5, 0.0, 0.4842], ["N", 0.6667, 0.3333, 0.4842], ["N", 0.8333, 0.6667, 0.4842], ["N", 0.8333, 0.1667, 0.4842], ["Ga", 0.0, 0.5, 0.446], ["Ga", 0.1667, 0.8333, 0.446], ["Ga", 0.0, 0.0, 0.446], ["Ga", 0.1667, 0.3333, 0.446], ["Ga", 0.3333, 0.6667, 0.446], ["Ga", 0.3333, 0.1667, 0.446], ["Ga", 0.5, 0.5, 0.446], ["Ga", 0.6667, 0.8333, 0.446], ["Ga", 0.5, 0.0, 0.446], ["Ga", 0.6667, 0.3333, 0.446], ["Ga", 0.8333, 0.6667, 0.446], ["Ga", 0.8333, 0.1667, 0.446], ["N", 0.1667, 0.6667, 0.4335], ["N", 0.3333, 1.0, 0.4335], ["N", 0.1667, 0.1667, 0.4335], ["N", 0.3333, 0.5, 0.4335], ["N", 0.5, 0.8333, 0.4335], ["N", 0.5, 0.3333, 0.4335], ["N", 0.6667, 0.6667, 0.4335], ["N", 0.8333, 1.0, 0.4335], ["N", 0.6667, 0.1667, 0.4335], ["N", 0.8333, 0.5, 0.4335], ["N", 0.0, 0.8333, 0.4335], ["N", 1.0, 0.3333, 0.4335], ["Ga", 0.1667, 0.6667, 0.3953], ["Ga", 0.3333, 1.0, 0.3953], ["Ga", 0.1667, 0.1667, 0.3953], ["Ga", 0.3333, 0.5, 0.3953], ["Ga", 0.5, 0.8333, 0.3953], ["Ga", 0.5, 0.3333, 0.3953], ["Ga", 0.6667, 0.6667, 0.3953], ["Ga", 0.8333, 1.0, 0.3953], ["Ga", 0.6667, 0.1667, 0.3953], ["Ga", 0.8333, 0.5, 0.3953], ["Ga", 0.0, 0.8333, 0.3953], ["Ga", 1.0, 0.3333, 0.3953], ["N", 0.0, 0.5, 0.3829], ["N", 0.1667, 0.8333, 0.3829], ["N", 0.0, 0.0, 0.3829], ["N", 0.1667, 0.3333, 0.3829], ["N", 0.3333, 0.6667, 0.3829], ["N", 0.3333, 0.1667, 0.3829], ["N", 0.5, 0.5, 0.3829], ["N", 0.6667, 0.8333, 0.3829], ["N", 0.5, 0.0, 0.3829], ["N", 0.6667, 0.3333, 0.3829], ["N", 0.8333, 0.6667, 0.3829], ["N", 0.8333, 0.1667, 0.3829], ["Ga", 0.0, 0.5, 0.3447], ["Ga", 0.1667, 0.8333, 0.3447], ["Ga", 0.0, 0.0, 0.3447], ["Ga", 0.1667, 0.3333, 0.3447], ["Ga", 0.3333, 0.6667, 0.3447], ["Ga", 0.3333, 0.1667, 0.3447], ["Ga", 0.5, 0.5, 0.3447], ["Ga", 0.6667, 0.8333, 0.3447], ["Ga", 0.5, 0.0, 0.3447], ["Ga", 0.6667, 0.3333, 0.3447], ["Ga", 0.8333, 0.6667, 0.3447], ["Ga", 0.8333, 0.1667, 0.3447], ["N", 0.1667, 0.6667, 0.3322], ["N", 0.3333, 1.0, 0.3322], ["N", 0.1667, 0.1667, 0.3322], ["N", 0.3333, 0.5, 0.3322], ["N", 0.5, 0.8333, 0.3322], ["N", 0.5, 0.3333, 0.3322], ["N", 0.6667, 0.6667, 0.3322], ["N", 0.8333, 1.0, 0.3322], ["N", 0.6667, 0.1667, 0.3322], ["N", 0.8333, 0.5, 0.3322], ["N", 0.0, 0.8333, 0.3322], ["N", 1.0, 0.3333, 0.3322], ["H", 0.3333, 1.0, 0.3123], ["H", 0.1667, 0.1667, 0.3123], ["H", 0.3333, 0.5, 0.3123], ["H", 0.5, 0.8333, 0.3123], ["H", 0.6667, 0.6667, 0.3123], ["H", 0.6667, 0.1667, 0.3123], ["H", 0.8333, 0.5, 0.3123], ["H", 0.0, 0.8333, 0.3123], ["H", 1.0, 0.3333, 0.3123], ["Ga", 0.0036, 0.5175, 0.0002], ["Ga", 0.1508, 0.8171, 0.0029], ["Ga", 0.002, 0.0063, 0.0003], ["Ga", 0.1749, 0.3427, 0.9981], ["Ga", 0.3303, 0.6631, 0.0016], ["Ga", 0.3211, 0.156, 0.9994], ["Ga", 0.5098, 0.4983, 0.0013], ["Ga", 0.6635, 0.8234, 0.9988], ["Ga", 0.4981, 0.996, 0.9999], ["Ga", 0.6613, 0.3235, 0.9999], ["Ga", 0.8512, 0.6666, 0.0011], ["Ga", 0.8304, 0.1682, 0.9996], ["N", 0.1714, 0.6659, 0.0156], ["N", 0.3258, 0.99, 0.0112], ["N", 0.1653, 0.1737, 0.0126], ["N", 0.3432, 0.5024, 0.0129], ["N", 0.5001, 0.8297, 0.0116], ["N", 0.4933, 0.3226, 0.0114], ["N", 0.6787, 0.6669, 0.0126], ["N", 0.8291, 0.998, 0.0106], ["N", 0.6634, 0.1613, 0.0141], ["N", 0.8249, 0.4896, 0.0129], ["N", 0.9998, 0.8426, 0.0142], ["N", 0.0026, 0.3408, 0.0093], ["Ga", 0.1674, 0.6663, 0.0524], ["Ga", 0.3329, 0.999, 0.0502], ["Ga", 0.1668, 0.1682, 0.0505], ["Ga", 0.3343, 0.4999, 0.0507], ["Ga", 0.5002, 0.8332, 0.0503], ["Ga", 0.4992, 0.3315, 0.0502], ["Ga", 0.6687, 0.6674, 0.0506], ["Ga", 0.8325, 0.9994, 0.0499], ["Ga", 0.6665, 0.1663, 0.0511], ["Ga", 0.8318, 0.4981, 0.0509], ["Ga", 0.9996, 0.8348, 0.0517], ["Ga", 0.0009, 0.3346, 0.0495], ["N", 0.0, 0.5, 0.0631], ["N", 0.1667, 0.8333, 0.0631], ["N", 0.0, 0.0, 0.0631], ["N", 0.1667, 0.3333, 0.0631], ["N", 0.3333, 0.6667, 0.0631], ["N", 0.3333, 0.1667, 0.0631], ["N", 0.5, 0.5, 0.0631], ["N", 0.6667, 0.8333, 0.0631], ["N", 0.5, 0.0, 0.0631], ["N", 0.6667, 0.3333, 0.0631], ["N", 0.8333, 0.6667, 0.0631], ["N", 0.8333, 0.1667, 0.0631], ["Ga", 0.0, 0.5, 0.1013], ["Ga", 0.1667, 0.8333, 0.1013], ["Ga", 0.0, 0.0, 0.1013], ["Ga", 0.1667, 0.3333, 0.1013], ["Ga", 0.3333, 0.6667, 0.1013], ["Ga", 0.3333, 0.1667, 0.1013], ["Ga", 0.5, 0.5, 0.1013], ["Ga", 0.6667, 0.8333, 0.1013], ["Ga", 0.5, 0.0, 0.1013], ["Ga", 0.6667, 0.3333, 0.1013], ["Ga", 0.8333, 0.6667, 0.1013], ["Ga", 0.8333, 0.1667, 0.1013], ["N", 0.1667, 0.6667, 0.1138], ["N", 0.3333, 1.0, 0.1138], ["N", 0.1667, 0.1667, 0.1138], ["N", 0.3333, 0.5, 0.1138], ["N", 0.5, 0.8333, 0.1138], ["N", 0.5, 0.3333, 0.1138], ["N", 0.6667, 0.6667, 0.1138], ["N", 0.8333, 1.0, 0.1138], ["N", 0.6667, 0.1667, 0.1138], ["N", 0.8333, 0.5, 0.1138], ["N", 0.0, 0.8333, 0.1138], ["N", 1.0, 0.3333, 0.1138], ["Ga", 0.1667, 0.6667, 0.152], ["Ga", 0.3333, 1.0, 0.152], ["Ga", 0.1667, 0.1667, 0.152], ["Ga", 0.3333, 0.5, 0.152], ["Ga", 0.5, 0.8333, 0.152], ["Ga", 0.5, 0.3333, 0.152], ["Ga", 0.6667, 0.6667, 0.152], ["Ga", 0.8333, 1.0, 0.152], ["Ga", 0.6667, 0.1667, 0.152], ["Ga", 0.8333, 0.5, 0.152], ["Ga", 0.0, 0.8333, 0.152], ["Ga", 1.0, 0.3333, 0.152], ["N", 0.0, 0.5, 0.1645], ["N", 0.1667, 0.8333, 0.1645], ["N", 0.0, 0.0, 0.1645], ["N", 0.1667, 0.3333, 0.1645], ["N", 0.3333, 0.6667, 0.1645], ["N", 0.3333, 0.1667, 0.1645], ["N", 0.5, 0.5, 0.1645], ["N", 0.6667, 0.8333, 0.1645], ["N", 0.5, 0.0, 0.1645], ["N", 0.6667, 0.3333, 0.1645], ["N", 0.8333, 0.6667, 0.1645], ["N", 0.8333, 0.1667, 0.1645], ["Ga", 0.0, 0.5, 0.2027], ["Ga", 0.1667, 0.8333, 0.2027], ["Ga", 0.0, 0.0, 0.2027], ["Ga", 0.1667, 0.3333, 0.2027], ["Ga", 0.3333, 0.6667, 0.2027], ["Ga", 0.3333, 0.1667, 0.2027], ["Ga", 0.5, 0.5, 0.2027], ["Ga", 0.6667, 0.8333, 0.2027], ["Ga", 0.5, 0.0, 0.2027], ["Ga", 0.6667, 0.3333, 0.2027], ["Ga", 0.8333, 0.6667, 0.2027], ["Ga", 0.8333, 0.1667, 0.2027], ["N", 0.1667, 0.6667, 0.2151], ["N", 0.3333, 1.0, 0.2151], ["N", 0.1667, 0.1667, 0.2151], ["N", 0.3333, 0.5, 0.2151], ["N", 0.5, 0.8333, 0.2151], ["N", 0.5, 0.3333, 0.2151], ["N", 0.6667, 0.6667, 0.2151], ["N", 0.8333, 1.0, 0.2151], ["N", 0.6667, 0.1667, 0.2151], ["N", 0.8333, 0.5, 0.2151], ["N", 0.0, 0.8333, 0.2151], ["N", 1.0, 0.3333, 0.2151], ["H", 0.3333, 1.0, 0.235], ["H", 0.1667, 0.1667, 0.235], ["H", 0.3333, 0.5, 0.235], ["H", 0.5, 0.8333, 0.235], ["H", 0.6667, 0.6667, 0.235], ["H", 0.6667, 0.1667, 0.235], ["H", 0.8333, 0.5, 0.235], ["H", 0.0, 0.8333, 0.235], ["H", 1.0, 0.3333, 0.235], ["Ba", 0.4462, 0.3061, 0.9292], ["Ba", 0.8127, 0.9777, 0.9296], ["O", 0.0797, 0.3551, 0.708], ["O", 0.888, 0.6042, 0.8083], ["B", 0.2773, 0.7091, 0.8831], ["B", 0.9762, 0.6966, 0.8253], ["O", 0.8243, 0.3016, 0.6521], ["O", 0.3697, 0.9389, 0.7652], ["O", 0.273, 0.1171, 0.9644], ["O", 0.638, 0.2832, 0.5854], ["O", 0.9707, 0.6618, 0.8514], ["B", 0.9402, 0.0389, 0.8013], ["O", 0.4023, 0.1699, 0.709], ["B", 0.8424, 0.1914, 0.8204], ["B", 0.2626, 0.4092, 0.7544], ["O", 0.4025, 0.7445, 0.809], ["O", 0.135, 0.3474, 0.5826], ["O", 0.0082, 0.6726, 0.9787], ["Ba", 0.977, 0.9315, 0.6635], ["O", 0.4623, 0.013, 0.6623], ["B", 0.0976, 0.7333, 0.8655], ["O", 0.8862, 0.6672, 0.9248], ["O", 0.455, 0.3548, 0.6198], ["O", 0.1474, 0.066, 0.9246], ["O", 0.783, 0.6452, 0.6549], ["B", 0.9719, 0.7633, 0.7138], ["O", 0.8756, 0.9957, 0.7785], ["B", 0.5411, 0.6297, 0.9556], ["B", 0.4479, 0.6589, 0.8034], ["B", 0.7225, 0.5471, 0.6715], ["B", 0.5104, 0.5333, 0.7934], ["O", 0.3405, 0.2217, 0.5822], ["Ba", 0.3868, 0.0727, 0.6143], ["O", 0.5324, 0.0297, 0.9644], ["O", 0.8065, 0.6629, 0.5852], ["O", 0.783, 0.1546, 0.9643], ["O", 0.6593, 0.6482, 0.9114], ["B", 0.4365, 0.35, 0.5935], ["B", 0.0383, 0.2885, 0.6851], ["B", 0.146, 0.068, 0.9506], ["O", 0.0661, 0.3724, 0.6619], ["O", 0.6784, 0.3068, 0.7463], ["O", 0.4906, 0.9559, 0.5829], ["B", 0.3477, 0.9242, 0.673], ["Ba", 0.6165, 0.9488, 0.7768], ["B", 0.2296, 0.863, 0.768], ["O", 0.3874, 0.704, 0.5828], ["O", 0.9169, 0.3287, 0.8258], ["O", 0.0912, 0.8265, 0.8183], ["O", 0.5393, 0.4349, 0.8544], ["Ba", 0.1829, 0.2578, 0.6256], ["O", 0.2511, 0.1465, 0.6704], ["O", 0.9971, 0.463, 0.5819], ["O", 0.4211, 0.1818, 0.8522], ["Ba", 0.8143, 0.5637, 0.7613], ["Ba", 0.1923, 0.6264, 0.7171], ["O", 0.007, 0.9935, 0.5834], ["O", 0.231, 0.8407, 0.6827], ["B", 0.3273, 0.1602, 0.6897], ["O", 0.4184, 0.5825, 0.9408], ["O", 0.6548, 0.2801, 0.9645], ["O", 0.3925, 0.5141, 0.8088], ["O", 0.9091, 0.3822, 0.7622], ["Ba", 0.6702, 0.2191, 0.6972], ["Ba", 0.1406, 0.0634, 0.8708], ["O", 0.769, 0.1555, 0.7406], ["B", 0.4384, 0.3054, 0.8626], ["Ba", 0.7213, 0.382, 0.8402], ["Ba", 0.1523, 0.7662, 0.931], ["B", 0.9549, 0.3356, 0.6449], ["O", 0.2412, 0.2861, 0.7536], ["O", 0.5531, 0.4495, 0.785], ["O", 0.1235, 0.8321, 0.883], ["O", 0.8631, 0.9601, 0.8787], ["O", 0.5583, 0.5236, 0.9659], ["O", 0.567, 0.6809, 0.7884], ["B", 0.0029, 0.3392, 0.5889], ["Ba", 0.617, 0.6557, 0.6138], ["O", 0.4771, 0.7679, 0.6889], ["Ba", 0.8231, 0.4823, 0.6111], ["O", 0.6496, 0.8339, 0.8504], ["O", 0.1598, 0.8905, 0.584], ["O", 0.649, 0.3011, 0.8981], ["O", 0.3509, 0.3023, 0.8829], ["B", 0.2966, 0.5247, 0.9563], ["O", 0.8828, 0.2064, 0.5801], ["O", 0.2312, 0.3861, 0.963], ["O", 0.0429, 0.0055, 0.8099], ["O", 0.9739, 0.8783, 0.7144], ["O", 0.6603, 0.4479, 0.687], ["O", 0.2607, 0.6161, 0.9675], ["O", 0.0191, 0.0152, 0.9644], ["O", 0.2092, 0.6219, 0.9026], ["B", 0.759, 0.9008, 0.8635], ["O", 0.1176, 0.9852, 0.6218], ["O", 0.6989, 0.119, 0.8174], ["O", 0.9846, 0.3242, 0.6191], ["O", 0.1402, 0.7286, 0.7621], ["O", 0.6244, 0.7681, 0.963], ["O", 0.9193, 0.1186, 0.8194], ["B", 0.4995, 0.8344, 0.5828], ["Ba", 0.4562, 0.5854, 0.8761], ["Ba", 0.9818, 0.1207, 0.735], ["B", 0.0969, 0.9257, 0.8008], ["B", 0.6942, 0.2182, 0.9021], ["Ba", 0.4201, 0.1972, 0.7625], ["O", 0.1972, 0.6964, 0.8592], ["B", 0.7897, 0.2816, 0.7507], ["Ba", 0.1061, 0.5253, 0.7984], ["O", 0.9552, 0.6425, 0.7131], ["O", 0.2777, 0.5293, 0.756], ["Ba", 0.4545, 0.9515, 0.8437], ["O", 0.9722, 0.1468, 0.6811], ["O", 0.6563, 0.8617, 0.6527], ["O", 0.4871, 0.4726, 0.5801], ["B", 0.6564, 0.1551, 0.963], ["B", 0.0884, 0.9504, 0.5958], ["O", 0.6359, 0.8556, 0.5828], ["B", 0.5659, 0.8158, 0.6711], ["B", 0.7734, 0.6537, 0.9171], ["O", 0.1682, 0.9489, 0.7781], ["O", 0.7352, 0.132, 0.9051], ["Ba", 0.7228, 0.0879, 0.6155], ["O", 0.415, 0.8041, 0.8824]]}, "structure_after_r2scan": {"lattice_angstrom": [[9.567, 5.524, 0.0], [-9.567, 5.524, 0.0], [0.0, 0.0, 51.263]], "sites_fractional": [["Ga", 0.9991, 0.4982, 0.5468], ["Ga", 0.1626, 0.8411, 0.5489], ["Ga", 0.9987, 0.9991, 0.5475], ["Ga", 0.1624, 0.3343, 0.5476], ["Ga", 0.3318, 0.6659, 0.5473], ["Ga", 0.3344, 0.1764, 0.5469], ["Ga", 0.4988, 0.4981, 0.545], ["Ga", 0.6659, 0.8366, 0.5459], ["Ga", 0.4996, 0.0013, 0.5462], ["Ga", 0.663, 0.3264, 0.5506], ["Ga", 0.8299, 0.6662, 0.5501], ["Ga", 0.8392, 0.1728, 0.5455], ["N", 0.1667, 0.6731, 0.5367], ["N", 0.3334, 0.0056, 0.536], ["N", 0.1644, 0.1683, 0.535], ["N", 0.3304, 0.4999, 0.5349], ["N", 0.4977, 0.8339, 0.5336], ["N", 0.5038, 0.3339, 0.5339], ["N", 0.6653, 0.6692, 0.5352], ["N", 0.8337, 0.0011, 0.535], ["N", 0.667, 0.1649, 0.5349], ["N", 0.8297, 0.4979, 0.5365], ["N", 0.995, 0.8309, 0.5348], ["N", 0.0026, 0.3373, 0.5324], ["Ga", 0.1665, 0.6678, 0.4976], ["Ga", 0.3331, 0.0007, 0.4972], ["Ga", 0.1663, 0.1671, 0.497], ["Ga", 0.3323, 0.4997, 0.4968], ["Ga", 0.4998, 0.8334, 0.4962], ["Ga", 0.5014, 0.3329, 0.4965], ["Ga", 0.6676, 0.6672, 0.4969], ["Ga", 0.8339, 0.0003, 0.4967], ["Ga", 0.6668, 0.1673, 0.4969], ["Ga", 0.8319, 0.4993, 0.498], ["Ga", 0.9988, 0.8322, 0.4972], ["Ga", 0.0009, 0.3342, 0.4957], ["N", 0.0, 0.5, 0.4842], ["N", 0.1667, 0.8333, 0.4842], ["N", 0.0, 0.0, 0.4842], ["N", 0.1667, 0.3333, 0.4842], ["N", 0.3333, 0.6667, 0.4842], ["N", 0.3333, 0.1667, 0.4842], ["N", 0.5, 0.5, 0.4842], ["N", 0.6667, 0.8333, 0.4842], ["N", 0.5, 0.0, 0.4842], ["N", 0.6667, 0.3333, 0.4842], ["N", 0.8333, 0.6667, 0.4842], ["N", 0.8333, 0.1667, 0.4842], ["Ga", 0.0, 0.5, 0.446], ["Ga", 0.1667, 0.8333, 0.446], ["Ga", 0.0, 0.0, 0.446], ["Ga", 0.1667, 0.3333, 0.446], ["Ga", 0.3333, 0.6667, 0.446], ["Ga", 0.3333, 0.1667, 0.446], ["Ga", 0.5, 0.5, 0.446], ["Ga", 0.6667, 0.8333, 0.446], ["Ga", 0.5, 0.0, 0.446], ["Ga", 0.6667, 0.3333, 0.446], ["Ga", 0.8333, 0.6667, 0.446], ["Ga", 0.8333, 0.1667, 0.446], ["N", 0.1667, 0.6667, 0.4335], ["N", 0.3333, 1.0, 0.4335], ["N", 0.1667, 0.1667, 0.4335], ["N", 0.3333, 0.5, 0.4335], ["N", 0.5, 0.8333, 0.4335], ["N", 0.5, 0.3333, 0.4335], ["N", 0.6667, 0.6667, 0.4335], ["N", 0.8333, 1.0, 0.4335], ["N", 0.6667, 0.1667, 0.4335], ["N", 0.8333, 0.5, 0.4335], ["N", 0.0, 0.8333, 0.4335], ["N", 1.0, 0.3333, 0.4335], ["Ga", 0.1667, 0.6667, 0.3953], ["Ga", 0.3333, 1.0, 0.3953], ["Ga", 0.1667, 0.1667, 0.3953], ["Ga", 0.3333, 0.5, 0.3953], ["Ga", 0.5, 0.8333, 0.3953], ["Ga", 0.5, 0.3333, 0.3953], ["Ga", 0.6667, 0.6667, 0.3953], ["Ga", 0.8333, 1.0, 0.3953], ["Ga", 0.6667, 0.1667, 0.3953], ["Ga", 0.8333, 0.5, 0.3953], ["Ga", 0.0, 0.8333, 0.3953], ["Ga", 1.0, 0.3333, 0.3953], ["N", 0.0, 0.5, 0.3829], ["N", 0.1667, 0.8333, 0.3829], ["N", 0.0, 0.0, 0.3829], ["N", 0.1667, 0.3333, 0.3829], ["N", 0.3333, 0.6667, 0.3829], ["N", 0.3333, 0.1667, 0.3829], ["N", 0.5, 0.5, 0.3829], ["N", 0.6667, 0.8333, 0.3829], ["N", 0.5, 0.0, 0.3829], ["N", 0.6667, 0.3333, 0.3829], ["N", 0.8333, 0.6667, 0.3829], ["N", 0.8333, 0.1667, 0.3829], ["Ga", 0.0, 0.5, 0.3447], ["Ga", 0.1667, 0.8333, 0.3447], ["Ga", 0.0, 0.0, 0.3447], ["Ga", 0.1667, 0.3333, 0.3447], ["Ga", 0.3333, 0.6667, 0.3447], ["Ga", 0.3333, 0.1667, 0.3447], ["Ga", 0.5, 0.5, 0.3447], ["Ga", 0.6667, 0.8333, 0.3447], ["Ga", 0.5, 0.0, 0.3447], ["Ga", 0.6667, 0.3333, 0.3447], ["Ga", 0.8333, 0.6667, 0.3447], ["Ga", 0.8333, 0.1667, 0.3447], ["N", 0.1667, 0.6667, 0.3322], ["N", 0.3333, 1.0, 0.3322], ["N", 0.1667, 0.1667, 0.3322], ["N", 0.3333, 0.5, 0.3322], ["N", 0.5, 0.8333, 0.3322], ["N", 0.5, 0.3333, 0.3322], ["N", 0.6667, 0.6667, 0.3322], ["N", 0.8333, 1.0, 0.3322], ["N", 0.6667, 0.1667, 0.3322], ["N", 0.8333, 0.5, 0.3322], ["N", 0.0, 0.8333, 0.3322], ["N", 1.0, 0.3333, 0.3322], ["H", 0.3333, 1.0, 0.3123], ["H", 0.1667, 0.1667, 0.3123], ["H", 0.3333, 0.5, 0.3123], ["H", 0.5, 0.8333, 0.3123], ["H", 0.6667, 0.6667, 0.3123], ["H", 0.6667, 0.1667, 0.3123], ["H", 0.8333, 0.5, 0.3123], ["H", 0.0, 0.8333, 0.3123], ["H", 1.0, 0.3333, 0.3123], ["Ga", 0.0053, 0.5186, 0.9996], ["Ga", 0.1502, 0.8174, 0.0023], ["Ga", 0.0045, 0.0078, 0.0006], ["Ga", 0.1753, 0.343, 0.9979], ["Ga", 0.328, 0.6636, 0.0017], ["Ga", 0.3233, 0.1587, 0.999], ["Ga", 0.5094, 0.4991, 0.0013], ["Ga", 0.6646, 0.8249, 0.9985], ["Ga", 0.4985, 0.9975, 0.9996], ["Ga", 0.6633, 0.3256, 0.0001], ["Ga", 0.8505, 0.6675, 0.0009], ["Ga", 0.8309, 0.1688, 0.9992], ["N", 0.17, 0.6669, 0.0158], ["N", 0.3258, 0.991, 0.0109], ["N", 0.1677, 0.1755, 0.0127], ["N", 0.3426, 0.5034, 0.0129], ["N", 0.5, 0.8305, 0.0113], ["N", 0.495, 0.3245, 0.0115], ["N", 0.6785, 0.6679, 0.0125], ["N", 0.8303, 0.9991, 0.0105], ["N", 0.6644, 0.1621, 0.014], ["N", 0.827, 0.4915, 0.013], ["N", 0.9998, 0.8425, 0.0143], ["N", 0.0031, 0.3411, 0.0092], ["Ga", 0.167, 0.6665, 0.0525], ["Ga", 0.3327, 0.9989, 0.05], ["Ga", 0.1672, 0.1686, 0.0505], ["Ga", 0.3342, 0.4999, 0.0506], ["Ga", 0.5002, 0.8333, 0.0501], ["Ga", 0.4993, 0.3317, 0.0502], ["Ga", 0.6689, 0.6676, 0.0505], ["Ga", 0.8325, 0.9997, 0.0497], ["Ga", 0.6667, 0.1663, 0.051], ["Ga", 0.8322, 0.4985, 0.0509], ["Ga", 0.9995, 0.8347, 0.0516], ["Ga", 0.0009, 0.3349, 0.0493], ["N", 0.0, 0.5, 0.0631], ["N", 0.1667, 0.8333, 0.0631], ["N", 0.0, 0.0, 0.0631], ["N", 0.1667, 0.3333, 0.0631], ["N", 0.3333, 0.6667, 0.0631], ["N", 0.3333, 0.1667, 0.0631], ["N", 0.5, 0.5, 0.0631], ["N", 0.6667, 0.8333, 0.0631], ["N", 0.5, 0.0, 0.0631], ["N", 0.6667, 0.3333, 0.0631], ["N", 0.8333, 0.6667, 0.0631], ["N", 0.8333, 0.1667, 0.0631], ["Ga", 0.0, 0.5, 0.1013], ["Ga", 0.1667, 0.8333, 0.1013], ["Ga", 0.0, 0.0, 0.1013], ["Ga", 0.1667, 0.3333, 0.1013], ["Ga", 0.3333, 0.6667, 0.1013], ["Ga", 0.3333, 0.1667, 0.1013], ["Ga", 0.5, 0.5, 0.1013], ["Ga", 0.6667, 0.8333, 0.1013], ["Ga", 0.5, 0.0, 0.1013], ["Ga", 0.6667, 0.3333, 0.1013], ["Ga", 0.8333, 0.6667, 0.1013], ["Ga", 0.8333, 0.1667, 0.1013], ["N", 0.1667, 0.6667, 0.1138], ["N", 0.3333, 1.0, 0.1138], ["N", 0.1667, 0.1667, 0.1138], ["N", 0.3333, 0.5, 0.1138], ["N", 0.5, 0.8333, 0.1138], ["N", 0.5, 0.3333, 0.1138], ["N", 0.6667, 0.6667, 0.1138], ["N", 0.8333, 1.0, 0.1138], ["N", 0.6667, 0.1667, 0.1138], ["N", 0.8333, 0.5, 0.1138], ["N", 0.0, 0.8333, 0.1138], ["N", 1.0, 0.3333, 0.1138], ["Ga", 0.1667, 0.6667, 0.152], ["Ga", 0.3333, 1.0, 0.152], ["Ga", 0.1667, 0.1667, 0.152], ["Ga", 0.3333, 0.5, 0.152], ["Ga", 0.5, 0.8333, 0.152], ["Ga", 0.5, 0.3333, 0.152], ["Ga", 0.6667, 0.6667, 0.152], ["Ga", 0.8333, 1.0, 0.152], ["Ga", 0.6667, 0.1667, 0.152], ["Ga", 0.8333, 0.5, 0.152], ["Ga", 0.0, 0.8333, 0.152], ["Ga", 1.0, 0.3333, 0.152], ["N", 0.0, 0.5, 0.1645], ["N", 0.1667, 0.8333, 0.1645], ["N", 0.0, 0.0, 0.1645], ["N", 0.1667, 0.3333, 0.1645], ["N", 0.3333, 0.6667, 0.1645], ["N", 0.3333, 0.1667, 0.1645], ["N", 0.5, 0.5, 0.1645], ["N", 0.6667, 0.8333, 0.1645], ["N", 0.5, 0.0, 0.1645], ["N", 0.6667, 0.3333, 0.1645], ["N", 0.8333, 0.6667, 0.1645], ["N", 0.8333, 0.1667, 0.1645], ["Ga", 0.0, 0.5, 0.2027], ["Ga", 0.1667, 0.8333, 0.2027], ["Ga", 0.0, 0.0, 0.2027], ["Ga", 0.1667, 0.3333, 0.2027], ["Ga", 0.3333, 0.6667, 0.2027], ["Ga", 0.3333, 0.1667, 0.2027], ["Ga", 0.5, 0.5, 0.2027], ["Ga", 0.6667, 0.8333, 0.2027], ["Ga", 0.5, 0.0, 0.2027], ["Ga", 0.6667, 0.3333, 0.2027], ["Ga", 0.8333, 0.6667, 0.2027], ["Ga", 0.8333, 0.1667, 0.2027], ["N", 0.1667, 0.6667, 0.2151], ["N", 0.3333, 1.0, 0.2151], ["N", 0.1667, 0.1667, 0.2151], ["N", 0.3333, 0.5, 0.2151], ["N", 0.5, 0.8333, 0.2151], ["N", 0.5, 0.3333, 0.2151], ["N", 0.6667, 0.6667, 0.2151], ["N", 0.8333, 1.0, 0.2151], ["N", 0.6667, 0.1667, 0.2151], ["N", 0.8333, 0.5, 0.2151], ["N", 0.0, 0.8333, 0.2151], ["N", 1.0, 0.3333, 0.2151], ["H", 0.3333, 1.0, 0.235], ["H", 0.1667, 0.1667, 0.235], ["H", 0.3333, 0.5, 0.235], ["H", 0.5, 0.8333, 0.235], ["H", 0.6667, 0.6667, 0.235], ["H", 0.6667, 0.1667, 0.235], ["H", 0.8333, 0.5, 0.235], ["H", 0.0, 0.8333, 0.235], ["H", 1.0, 0.3333, 0.235], ["Ba", 0.4564, 0.3134, 0.9275], ["Ba", 0.8385, 0.9847, 0.9299], ["O", 0.1219, 0.3639, 0.7067], ["O", 0.8896, 0.5838, 0.8138], ["B", 0.2409, 0.658, 0.8809], ["B", 0.9807, 0.7023, 0.8253], ["O", 0.8285, 0.2982, 0.6539], ["O", 0.4223, 0.9754, 0.7641], ["O", 0.2821, 0.1301, 0.9638], ["O", 0.6414, 0.286, 0.5855], ["O", 0.9859, 0.7282, 0.8518], ["B", 0.9824, 0.0526, 0.8053], ["O", 0.4215, 0.1696, 0.7084], ["B", 0.8914, 0.2015, 0.8247], ["B", 0.2976, 0.4322, 0.7576], ["O", 0.4409, 0.7806, 0.8105], ["O", 0.1347, 0.3433, 0.583], ["O", 0.0078, 0.6733, 0.9781], ["Ba", 0.9885, 0.9261, 0.665], ["O", 0.4984, 0.0081, 0.6591], ["B", 0.1083, 0.7522, 0.8653], ["O", 0.884, 0.7368, 0.9256], ["O", 0.4544, 0.3559, 0.6203], ["O", 0.1511, 0.0903, 0.9246], ["O", 0.7934, 0.639, 0.6557], ["B", 0.0249, 0.8032, 0.7173], ["O", 0.9238, 0.0304, 0.7818], ["B", 0.5384, 0.634, 0.9564], ["B", 0.4915, 0.7011, 0.8037], ["B", 0.7414, 0.5457, 0.6734], ["B", 0.5536, 0.5812, 0.7903], ["O", 0.3437, 0.2221, 0.5826], ["Ba", 0.3817, 0.0697, 0.6161], ["O", 0.5329, 0.0348, 0.9643], ["O", 0.8128, 0.6607, 0.5853], ["O", 0.7837, 0.1556, 0.9637], ["O", 0.644, 0.5824, 0.9071], ["B", 0.4387, 0.3509, 0.5939], ["B", 0.0676, 0.2965, 0.6842], ["B", 0.1545, 0.084, 0.9506], ["O", 0.0744, 0.3792, 0.6619], ["O", 0.7211, 0.3304, 0.7497], ["O", 0.4905, 0.9559, 0.5831], ["B", 0.3927, 0.9124, 0.6713], ["Ba", 0.6642, 0.998, 0.7794], ["B", 0.283, 0.8976, 0.7679], ["O", 0.3844, 0.7037, 0.5827], ["O", 0.974, 0.3415, 0.8249], ["O", 0.0938, 0.8012, 0.8101], ["O", 0.5633, 0.3906, 0.848], ["Ba", 0.1834, 0.2568, 0.6263], ["O", 0.2766, 0.1246, 0.6677], ["O", 0.0006, 0.4625, 0.5818], ["O", 0.4248, 0.1409, 0.8551], ["Ba", 0.8505, 0.588, 0.7637], ["Ba", 0.1967, 0.6202, 0.7198], ["O", 0.0051, 0.9925, 0.5832], ["O", 0.2805, 0.8247, 0.6818], ["B", 0.3473, 0.1481, 0.6883], ["O", 0.4162, 0.5944, 0.9425], ["O", 0.66, 0.2853, 0.9647], ["O", 0.4475, 0.5584, 0.8095], ["O", 0.9668, 0.4281, 0.7582], ["Ba", 0.6874, 0.2143, 0.6991], ["Ba", 0.1533, 0.0674, 0.8695], ["O", 0.8204, 0.1896, 0.7411], ["B", 0.4589, 0.2761, 0.8604], ["Ba", 0.7842, 0.3847, 0.8487], ["Ba", 0.1414, 0.7546, 0.9303], ["B", 0.9584, 0.3344, 0.6458], ["O", 0.2744, 0.3088, 0.7564], ["O", 0.5873, 0.4972, 0.779], ["O", 0.1643, 0.8499, 0.8837], ["O", 0.8791, 0.9611, 0.8803], ["O", 0.5539, 0.5255, 0.966], ["O", 0.604, 0.7273, 0.7864], ["B", 0.0039, 0.3373, 0.5888], ["Ba", 0.6304, 0.6587, 0.6139], ["O", 0.557, 0.8181, 0.6906], ["Ba", 0.8289, 0.4789, 0.6118], ["O", 0.6752, 0.8285, 0.8501], ["O", 0.1602, 0.8918, 0.5837], ["O", 0.6637, 0.2852, 0.9025], ["O", 0.3791, 0.2999, 0.8794], ["B", 0.2911, 0.5258, 0.9568], ["O", 0.8828, 0.2061, 0.5801], ["O", 0.2283, 0.3865, 0.9628], ["O", 0.0782, 0.0068, 0.8122], ["O", 0.0479, 0.9268, 0.7166], ["O", 0.688, 0.4514, 0.6901], ["O", 0.2475, 0.611, 0.9683], ["O", 0.0284, 0.0234, 0.965], ["O", 0.1601, 0.5914, 0.9015], ["B", 0.7808, 0.899, 0.8641], ["O", 0.1123, 0.9801, 0.6218], ["O", 0.7475, 0.1353, 0.8249], ["O", 0.9821, 0.3222, 0.6196], ["O", 0.191, 0.7649, 0.7612], ["O", 0.6312, 0.7724, 0.9627], ["O", 0.9595, 0.1189, 0.8259], ["B", 0.4976, 0.8332, 0.5831], ["Ba", 0.4831, 0.562, 0.8644], ["Ba", 0.0244, 0.1431, 0.7361], ["B", 0.1308, 0.9316, 0.8003], ["B", 0.6733, 0.1766, 0.9023], ["Ba", 0.461, 0.2297, 0.7626], ["O", 0.1644, 0.6702, 0.8577], ["B", 0.8411, 0.3171, 0.7505], ["Ba", 0.1463, 0.5651, 0.7996], ["O", 0.9841, 0.675, 0.7156], ["O", 0.3121, 0.5521, 0.759], ["Ba", 0.4919, 0.9468, 0.8522], ["O", 0.0085, 0.1559, 0.6797], ["O", 0.7117, 0.8827, 0.6508], ["O", 0.4919, 0.4742, 0.5804], ["B", 0.6582, 0.1588, 0.9629], ["B", 0.0857, 0.9484, 0.5956], ["O", 0.6335, 0.8524, 0.5828], ["B", 0.6331, 0.8513, 0.671], ["B", 0.7661, 0.6562, 0.916], ["O", 0.2252, 0.9814, 0.7805], ["O", 0.6832, 0.0683, 0.8999], ["Ba", 0.7223, 0.0884, 0.6159], ["O", 0.381, 0.7211, 0.8783]]}, "definitions": "The barrier for holes is the channel's valence edge less the insulator's, and that for electrons is the insulator's conduction edge less the channel's. By our own rule, the glass's valence edge passes over one filled level for every 20 anions, which in oxides usually puts it 0.2 to 0.7 eV under the highest, and with nitrogen can put it further. Its conduction edge passes over up to as many empty levels that are spread over fewer than ten atoms.", "run_times": ["r²SCAN and HSE06 on the channel's crystal (4 atoms): 11 s on 16 vCPUs (Intel Xeon).", "melt, quench and vibrations of the glass with PET-MAD, 6 runs (115 atoms): 2,493 to 4,988 s each on 4 vCPUs (AMD EPYC).", "r²SCAN relaxation of the glass in the DFT code, 6 runs (115 atoms): 607 to 1,363 s each on 16 vCPUs (Intel Xeon).", "levels of the glass in the DFT code, once with HSE06 and twice with dielectric-dependent PBE0, 6 runs (115 atoms): 420 to 1,497 s each on 16 vCPUs (Intel Xeon).", "melt and quench of the insulator on the channel with PET-MAD, 10 runs (292 atoms): 1,234 to 1,642 s each on 16 vCPUs (AMD EPYC).", "r²SCAN relaxation of the stack in the DFT code, 10 runs (382 atoms): 577 to 1,642 s each on 16 vCPUs (Intel Xeon)."]}